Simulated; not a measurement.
{"formula": "YNiSb", "space_group": "F-43m", "property": "Seebeck coefficient against doping and temperature", "of": {"carriers": "holes"}, "method": {"name": "Boltzmann equation at a constant relaxation time, on r²SCAN's bands with spin–orbit coupling", "program": "The DFT code and BoltzTraP2 26.3.1", "known_error": "In our tests on 18 doped crystals with gaps under 1 eV in r²SCAN, it missed 76 measured coefficients by 24 μV/K in the median, and nine in ten by under 100."}, "notes": ["BoltzTraP2 interpolated the bands from 184 k-points that symmetry leaves distinct, and misses further points near the edges by about 1 meV.", "In an intermetallic compound of a transition metal, HSE06 can make the gap far too wide.", "The undoped values hang on the gap, and the coefficient above all on the assumption that electrons and holes have the same relaxation time. At 300 K they hold only for a perfect crystal, since a real one's defects can outnumber so few carriers.", "Each mass is that of one parabolic band with as many holes and the same conductivity or Seebeck coefficient. Those are of the holes alone, and count the undoped crystal's own among them.", "While one sign of carrier conducts, the coefficient depends on how the relaxation time changes with energy, and not on its length. The second set of values has scattering in proportion to the density of states, which in doped crystals missed measurements by more, nearly always falling short, and sometimes had the wrong sign.", "Doping only moves the Fermi level in the static crystal's bands, which is crude at 10²¹ per cm³. Phonon drag and polarons are left out, and whether the crystal can be so doped or so heated isn't calculated."], "caution": "Some of these results are doubtful; see the notes after them.", "values": {"net_doping_per_cm3": [1e+18, 1e+19, 1e+20, 1e+21], "seebeck_coefficient_microvolt_per_K": {"300 K": [447, 257, 108, 33], "600 K": [109, 299, 186, 65], "900 K": [28, 93, 219, 97]}, "seebeck_coefficient_with_scattering_by_density_of_states_microvolt_per_K": {"300 K": [374, 188, 58, 7], "600 K": [281, 267, 117, 17], "900 K": [172, 189, 156, 31]}, "conductivity_over_relaxation_time_1e18_per_ohm_m_s": {"300 K": [0.075, 0.73, 6.7, 52], "600 K": [0.39, 0.78, 6.4, 50], "900 K": [2.2, 2.3, 6.2, 47]}, "undoped_seebeck_coefficient_microvolt_per_K": {"300 K": 155, "600 K": 54, "900 K": 21}, "undoped_seebeck_coefficient_with_scattering_by_density_of_states_microvolt_per_K": {"300 K": 552, "600 K": 270, "900 K": 169}, "undoped_conductivity_over_relaxation_time_1e18_per_ohm_m_s": {"300 K": 0.0042, "600 K": 0.38, "900 K": 2.1}, "undoped_carriers_of_each_sign_per_cm3": {"300 K": 3.6e+16, "600 K": 3.4e+18, "900 K": 2.1e+19}, "fermi_level_below_the_valence_band_top_eV": {"300 K": [-0.07, 0.0, 0.1, 0.35], "600 K": [-0.12, -0.07, 0.07, 0.34], "900 K": [-0.12, -0.1, 0.02, 0.32]}, "conductivity_mass_in_electron_masses": {"300 K": [0.38, 0.38, 0.42, 0.54], "600 K": [0.42, 0.42, 0.44, 0.56], "900 K": [0.46, 0.47, 0.48, 0.6]}, "seebeck_mass_in_electron_masses": {"300 K": [0.7, 0.72, 0.85, 1.1], "600 K": [0.85, 0.85, 0.92, 1.1], "900 K": [0.95, 0.96, 0.99, 1.2]}, "highest_power_factor_over_relaxation_time_1e10_W_per_m_K2_s": {"300 K": 8.1, "600 K": 26, "900 K": 46}, "doping_at_that_power_factor_per_cm3": {"300 K": 2e+20, "600 K": 3e+20, "900 K": 6e+20}, "seebeck_coefficient_at_that_power_factor_microvolt_per_K": {"300 K": 81, "600 K": 116, "900 K": 126}, "with_a_coefficient_of_at_least_100_microvolt_per_K": {"highest_power_factor_over_relaxation_time_1e10_W_per_m_K2_s": {"300 K": 7.9}, "doping_at_that_power_factor_per_cm3": {"300 K": 1e+20}, "seebeck_coefficient_at_that_power_factor_microvolt_per_K": {"300 K": 101}}, "gap_of_these_bands_eV": 0.36}, "structure": {"cell": {"a": 6.33}, "sites": [["Y", "4a", 0, 0, 0], ["Ni", "4c", 0.25, 0.25, 0.25], ["Sb", "4b", 0.5, 0.5, 0.5]], "relaxed_in": "r²SCAN", "starting_structure": "a measured one from the Crystallography Open Database"}, "ground_state": {"method": "r²SCAN", "program": "dft", "energy_above_hull_meV_per_atom": 0, "magnetic_order": "none"}, "notes_on_the_results": {"notes": ["The undoped crystal's own electrons and holes change the coefficient by 10 μV/K or more up to 10¹⁹ per cm³ at 600 K and up to 10²⁰ at 900 K, and the second set's often at heavier doping and lower temperature too. Those values hang on the gap, and on giving electrons and holes the same relaxation time. HSE06 gives these bands a gap of 0.39 eV.", "The bands have a gap of 0.36 eV, against a gap of 0.40 eV without spin–orbit coupling.", "Within 0.3 eV of their top, the valence bands have maxima at Γ (one valley, shared by 2 bands) and at Γ (one valley, 0.13 eV lower).", "The highest power factor is sought among the dopings of 10¹⁷ to 10²¹ per cm³ that give the coefficient the carriers' own sign, and leave the Fermi level within 0.5 eV of the gap. At 300 K its coefficient is under 100 μV/K in size, so the carriers' own conduction of heat would leave a poor thermoelectric.", "The remaining notes are on the crystal's structure and ground state.", "Without spin–orbit coupling, a narrow gap in r²SCAN of a compound of Sb, Te, Hg or Tl can be too wide as well as too narrow."]}, "run_times": {"this_property": ["r²SCAN+SOC single point with band energies, 4 runs (3 atoms, 7×7×7 k-mesh): from 10 s (bands at 6 k-points) to 19 s (bands at 91 k-points) on 4 vCPUs (AMD EPYC), summing to 61 s.", "BoltzTraP2, band interpolation and Boltzmann transport (3 atoms, 12 bands, 184 irreducible k-points): 20 s on 4 vCPUs (AMD EPYC).", "BoltzTraP2, band interpolation and search for valleys (3 atoms, 12 bands, 184 irreducible k-points): 25 s on 4 vCPUs (AMD EPYC).", "Together these used 7.1 vCPU-minutes."]}}